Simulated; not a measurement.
{"formula": "Tl2Cu2MnBr6", "space_group": "C2/m", "property": "relaxed structure and formation energy", "method": {"name": "r²SCAN+U+rVV10 (U = 1.7 eV on Mn)", "program": "our DFT code", "known_error": "On oxides and halides with a U in our tests, it missed measured formation enthalpies by 0.03 eV per atom and volumes by 2% on average. Its competing phases and elements may have used any of our builds. Put on one zero, their energies agreed within 0.13 meV per atom in nine of ten, but about one magnetic run in fifty ended in another state."}, "notes": ["The values with spin–orbit coupling rest on a further run, with no atom moved and the spins started along c. All the others leave it out. In our tests on six compounds, our DFT code and VASP differed by 0.01 eV per atom on average in the coupling's effect on the formation energy.", "The hull is built from a list of measured and predicted phases of these elements, in the same method. Most of those were relaxed by a learned potential and then loosely by DFT, which in a few left the potential's cell as it was.", "The energies of the metals with a U, and of O₂, F₂ and Cl₂, each have a shift that is fitted to measured formation enthalpies.", "A label such as Br1 counts that element's sites, in the structure's order.", "The formation energy is relative to hcp Tl, fcc Cu, Mn's fitted energy and solid Br₂.", "Our list of phases has no other structure of this formula, so none was compared.", "r²SCAN binds monovalent Cu in halides too weakly against divalent Cu and the metal, by 0.3 to 0.5 eV for each Cu atom in our tests against measurement. So it makes the real CuCl, CuBr and CuI unstable, and halides with less Cu too stable.", "Its gap is called direct or indirect in the zone of the magnetic cell, which is twice as large as the crystal's primitive cell and folds its bands.", "In our tests on five chlorides and bromides, the gap in r²SCAN with a U was up to 1.5 eV too narrow.", "r²SCAN+U+rVV10 can choose the wrong magnetic order, or give one to a crystal that really has none."], "structure": {"cell": {"a": 13.457, "b": 7.437, "c": 7.445, "beta": 124.56}, "sites": [["Tl", "4i", 0.2554, 0, 0.7336], ["Cu", "4i", 0.4401, 0, 0.2815], ["Mn", "2a", 0, 0, 0], ["Br", "4i", 0.238, 0, 0.1657], ["Br", "8j", 0.0498, 0.2435, 0.3013]], "relaxed_in": "r²SCAN+U+rVV10 (U = 1.7 eV on Mn)", "before_relaxation": {"source": "a calculated one from the Alexandria database", "space_group": "C2/m", "cell": {"a": 13.582, "b": 7.524, "c": 7.928, "beta": 124.66}, "sites": [["Tl", "4i", 0.2462, 0, 0.7268], ["Cu", "4i", 0.4327, 0, 0.2293], ["Mn", "2a", 0, 0, 0], ["Br", "4i", 0.2401, 0, 0.1605], ["Br", "8j", 0.0496, 0.2421, 0.2843]]}}, "values": {"formation_energy_eV_per_atom": -0.763, "energy_above_hull_meV_per_atom": 69, "band_gap_eV": 2.08, "gap_is_direct": true, "least_direct_gap_eV": 2.08, "density_g_per_cm3": 5.79, "volume_Å3_per_atom": 27.89, "magnetic_order": "antiferromagnetic", "kind_of_order_is_decided_in_this_method": true, "net_moment_μB_per_formula_unit": 0.0, "formation_energy_with_spin_orbit_eV_per_atom": -0.728, "band_gap_with_spin_orbit_eV": 1.98, "dimensions_of_bonding": 3, "is_polar": false, "nearest_neighbours_Å": {"Cu–Br": 2.34, "Mn–Br": 2.66, "Tl–Br": 3.35}, "neighbours": {"Tl": "7 Br (5 at 3.35 to 3.37 and 2 at 3.78 Å) and 1 Cu at 3.36 Å [1 more Br at 4.10 Å]", "Cu": "3 Br (1 at 2.34 and 2 at 2.36 Å), 1 Cu at 2.69 Å and 1 Tl at 3.36 Å [CuBr₃, with angles of 108 and 125°]", "Mn": "6 Br (4 at 2.66 and 2 at 2.70 Å) [MnBr₆ octahedron, angles 86 to 94°]", "Br1": "1 Cu at 2.34 Å, 1 Mn at 2.70 Å (Cu–Br–Mn 176°) and 3 Tl (1 at 3.36 and 2 at 3.78 Å)", "Br2": "1 Cu at 2.36 Å, 1 Mn at 2.66 Å (Cu–Br–Mn 130°) and 2 Tl at 3.35 and 3.37 Å"}, "lowest_mixture_of_other_formulas": [{"formula": "TlMnBr3", "space_group": "Pnma", "share_of_atoms": 0.455, "formation_energy_eV_per_atom": -1.159, "structure_is_by_analogy": true}, {"formula": "Tl2CuBr3", "space_group": "Pnnm", "share_of_atoms": 0.273, "formation_energy_eV_per_atom": -0.763, "structure_is_by_analogy": true}, {"formula": "Cu3Br4", "space_group": "P-43m", "share_of_atoms": 0.239, "formation_energy_eV_per_atom": -0.405, "structure_is_from": "OQMD"}, {"formula": "Cu", "share_of_atoms": 0.034}], "energy_above_that_mixture_meV_per_atom": 69}, "notes_on_the_results": {"notes": ["DFT reaches this structure both by itself and after a learned potential has taken the relaxation's first steps. No distortion of lower symmetry was looked for, except any that an order of spins or orbitals brings, so the crystal may be unstable against one.", "Through its 7 Br, Tl shares edges with 4 Tl, 1 Cu and 3 Mn, and corners with 2 Tl, 5 Cu and 1 Mn. Through its 3 Br, Cu shares an edge with 1 Tl, and corners with 5 Tl and 3 Mn. Through its 6 Br, Mn shares edges with 6 Tl, and corners with 2 Tl and 6 Cu.", "Occupations of the d shells' natural orbitals, out of 1 for each spin, with U = 1.7 eV on Mn: Mn, majority 1.00 × 3, 0.99 × 2 and minority 0.11, 0.09, 0.03 × 3."]}, "run_times": {"relaxation_and_ground_state": ["The learned potential PET-OMat, first guess at the structure, which DFT may not use (11 atoms): 9 s on 4 vCPUs (Intel Xeon).", "Our DFT code, r²SCAN+U+rVV10 single point, 7 runs (11 atoms, spin-polarised): from 16 s (3×3×3 k-mesh, light settings) to 21 s (3×3×3 k-mesh) on 4 vCPUs (Intel Xeon), summing to 2.2 min.", "Our DFT code, r²SCAN+U+rVV10 single point, 5 runs (22 atoms, spin-polarised, light settings): from 8 s (15 k-points) to 14 s (18 k-points) on 16 vCPUs (Intel Xeon), summing to 55 s.", "Our DFT code, r²SCAN+U+rVV10 relaxation, 6 runs (spin-polarised): from 9 s (11 atoms, 24 k-points, 8 steps) to 54 s (22 atoms, 64 k-points, 2 steps) on 16 vCPUs, summing to 2.1 min.", "Our DFT code, r²SCAN+U+rVV10 single point with band energies, 3 runs (22 atoms, spin-polarised): from 24 s (12 k-points, bands at 10 k-points) to 90 s (64 k-points, bands at 72 k-points) on 16 vCPUs (Intel Xeon), summing to 2.6 min.", "Our DFT code, r²SCAN+U+rVV10+SOC single point with band energies (22 atoms, 12 k-points, bands at 10 k-points): 55 s on 16 vCPUs (Intel Xeon).", "Together these used 1.9 vCPU-hours."]}}